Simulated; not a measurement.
{"formula": "LiBiO2", "space_group": "Ibam", "property": "Seebeck coefficient against doping and temperature", "of": {"carriers": "holes"}, "method": {"name": "Boltzmann equation at a constant relaxation time, on r²SCAN's bands with spin–orbit coupling and without rVV10", "program": "The DFT code and BoltzTraP2 26.3.1", "known_error": "In our only tests with gaps over 1 eV in r²SCAN, on three oxides and TiCoSb, whose gaps reach 2.2 eV, it fell short of all 14 measured coefficients, typically by a third. Our checks add no k-points between the lines that a note describes, so a value can occasionally be off by several times what they show, above all where many bands cross near an edge, as in a supercell."}, "notes": ["Each mass is that of one parabolic band with as many holes and the same conductivity or Seebeck coefficient.", "While one sign of carrier conducts, the coefficient depends on how the relaxation time changes with energy, and not on its length. The second set of values has scattering in proportion to the density of states, which in doped crystals missed measurements by more, nearly always falling short, and sometimes had the wrong sign.", "The highest power factor is sought among the dopings of 10¹⁷ to 10²¹ per cm³ that give the coefficient the carriers' own sign, and leave the Fermi level within 0.5 eV of the gap.", "Doping only moves the Fermi level in the static crystal's bands, which is crude at 10²¹ per cm³. Phonon drag and polarons are left out, and whether the crystal can be so doped or so heated isn't calculated.", "The remaining notes are on the crystal's structure and ground state.", "Without spin–orbit coupling, a wide gap in r²SCAN+rVV10 of an oxide of Bi is typically within about 10% of the measured edge of absorption.", "With spin–orbit coupling a gap in r²SCAN+rVV10 is usually too narrow, so it needn't be nearer the real one than the gap without."], "caution": "Some of these results are doubtful; see the notes after them.", "values": {"net_doping_per_cm3": [1e+18, 1e+19, 1e+20, 1e+21], "seebeck_coefficient_microvolt_per_K": {"300 K": [620, 422, 224, 51], "600 K": [684, 485, 287, 100], "900 K": [731, 533, 335, 146]}, "seebeck_coefficient_with_scattering_by_density_of_states_microvolt_per_K": {"300 K": [603, 405, 207, 25], "600 K": [655, 457, 258, 57], "900 K": [692, 493, 294, 95]}, "seebeck_coefficient_by_axis_microvolt_per_K": {"a": {"300 K": [617, 418, 221, 46], "600 K": [680, 481, 284, 98], "900 K": [731, 533, 336, 150]}, "b": {"300 K": [623, 426, 236, 96], "600 K": [758, 560, 366, 206], "900 K": [852, 654, 457, 274]}, "c": {"300 K": [621, 423, 226, 52], "600 K": [684, 485, 288, 98], "900 K": [728, 530, 332, 141]}}, "conductivity_over_relaxation_time_1e18_per_ohm_m_s": {"300 K": [0.025, 0.24, 2.4, 18], "600 K": [0.019, 0.19, 1.9, 14], "900 K": [0.014, 0.14, 1.3, 11]}, "conductivity_over_relaxation_time_by_axis_1e18_per_ohm_m_s": {"a": {"300 K": [0.018, 0.18, 1.8, 13], "600 K": [0.014, 0.14, 1.3, 10], "900 K": [0.0098, 0.098, 0.96, 7.6]}, "b": {"300 K": [0.0006, 0.006, 0.058, 0.61], "600 K": [0.00062, 0.0062, 0.062, 0.68], "900 K": [0.00072, 0.0072, 0.072, 0.77]}, "c": {"300 K": [0.055, 0.55, 5.3, 42], "600 K": [0.043, 0.43, 4.2, 33], "900 K": [0.031, 0.31, 3.0, 24]}}, "fermi_level_below_the_valence_band_top_eV": {"300 K": [-0.13, -0.07, -0.01, 0.11], "600 K": [-0.31, -0.19, -0.07, 0.09], "900 K": [-0.52, -0.34, -0.16, 0.04]}, "conductivity_mass_in_electron_masses": {"300 K": [1.1, 1.2, 1.2, 1.5], "600 K": [1.5, 1.5, 1.5, 2.0], "900 K": [2.0, 2.0, 2.1, 2.6]}, "seebeck_mass_in_electron_masses": {"300 K": [2.7, 2.7, 2.5, 1.7], "600 K": [2.2, 2.2, 2.1, 1.8], "900 K": [2.1, 2.1, 2.1, 2.0]}, "highest_power_factor_over_relaxation_time_1e10_W_per_m_K2_s": {"300 K": 13, "600 K": 20, "900 K": 25}, "doping_at_that_power_factor_per_cm3": {"300 K": 2e+20, "600 K": 3e+20, "900 K": 6e+20}, "seebeck_coefficient_at_that_power_factor_microvolt_per_K": {"300 K": 173, "600 K": 184, "900 K": 188}, "gap_of_these_bands_eV": 2.43}, "structure": {"cell": {"a": 5.301, "b": 18.138, "c": 4.658}, "sites": [["Li", "8g", 0, 0.2488, 0.25], ["Bi", "8j", 0.2434, 0.0896, 0], ["O", "8j", 0.153, 0.9167, 0], ["O", "8j", 0.2462, 0.7021, 0]], "relaxed_in": "r²SCAN+rVV10", "starting_structure": "a calculated one from the Materials Project"}, "ground_state": {"method": "r²SCAN+rVV10", "program": "dft", "energy_above_hull_meV_per_atom": 0, "magnetic_order": "none"}, "notes_on_the_results": {"notes": ["The bands have a gap of 2.43 eV, against a gap of 2.59 eV without spin–orbit coupling.", "Within 0.3 eV of their top, the valence bands have maxima at a point near k = (0.51, 0, 0.37) (2 valleys) and at a point near k = (0.3, 0.01, 0) (2 valleys, 0.27 eV lower). Here k is in the reciprocal axes of the conventional cell. Valleys with a barrier of under 15 meV between them count as one. Where two bands cross, the interpolation can make the crossing look like a valley.", "The sums count the calculated bands' states within 1.2 eV of the band edges, with BoltzTraP2's limit on the Fermi function's argument (fd._FD_XMAX) set to 60. For the second set, our script finds the mean squared velocity at each energy in bins of 0.005 meV, on up to eight randomly shifted k-meshes.", "BoltzTraP2 interpolated the bands from 709 k-points that symmetry leaves distinct, and misses further points near the edges by about 1 meV. The crystal's lattice planes lie up to 9.1 Å apart, so each k-point near a band edge was put on a line of 16 across the zone, at right angles to those planes. As a check, the sums were repeated with lines of half as many, and with a Fourier series that is smoother from one line to the next, each time with other random shifts. That changes the given tables of Seebeck coefficients and conductivities by 3% or less, with a coefficient's size taken as at least 86 μV/K and at most 500.", "The values without an axis are for grains of all orientations side by side. It can conduct under 5% as well along b as it does at best, so the coefficient there is of little use."]}, "run_times": {"this_property": ["r²SCAN single point, 2 runs (16 atoms): 13 s (48 k-points) and 17 s (160 k-points) on 4 vCPUs (AMD EPYC).", "r²SCAN single point with band energies (16 atoms, 48 k-points, bands at 80 k-points): 9 s on 16 vCPUs (AMD EPYC).", "r²SCAN single point with band energies, 3 runs (16 atoms, 48 k-points): from 10 s (bands at 15 k-points) to 23 s (bands at 40 k-points) on 4 vCPUs, summing to 49 s.", "r²SCAN+SOC single point with band energies, 3 runs (16 atoms, 48 k-points): from 12 s (bands at 40 k-points) to 29 s (bands at 135 k-points) on 16 vCPUs (AMD EPYC), summing to 63 s.", "r²SCAN+SOC single point with band energies, 2 runs (16 atoms, 48 k-points): 47 s (bands at 240 k-points) and 1.8 min (bands at 241 k-points) on 16 vCPUs (Intel Xeon).", "BoltzTraP2, band interpolation and Boltzmann transport, 3 runs (16 atoms, 12 bands): from 19 s to 28 s (both of those: 709 irreducible k-points) on 4 vCPUs (AMD EPYC), summing to 71 s.", "BoltzTraP2, band interpolation and search for valleys (16 atoms, 12 bands, 234 irreducible k-points): 3 s on 4 vCPUs (AMD EPYC).", "Together these used 70 vCPU-minutes."]}}